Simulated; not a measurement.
{"formula": "Mo5Si3", "space_group": "I4/mcm", "property": "surface energy and work function", "of": {"face": "(1 0 1)", "termination": "Mo, with Si at 0.39 Å beneath it as cut"}, "method": {"name": "r²SCAN on a slab", "program": "dft", "known_error": "In our r²SCAN tests, work functions were 0.2 eV too low on average and up to 0.7 (37 faces of 16 crystals), and five elements' mean surface energies within 21% of measurement; compounds' are untested."}, "notes": ["The surface stress is rough: in our test on one face of a metal, it went from 0.8 to 1.9 N/m with the mesh and the thickness.", "The cut breaks 30.7 Mo–Si (2.58 to 2.80 Å), 28.8 Mo–Mo (2.45 to 3.23 Å) and 1.9 Si–Si (2.45 Å) bonds per nm², for the two new faces together.", "The slab is bare and stoichiometric. A learned potential (PET-OMat) chose its cut and starting positions, from which r²SCAN relaxed it. A reconstruction may have been missed, and no other thickness was tried."], "values": {"surface_energy_J_per_m2": 2.44, "work_function_eV": 4.43, "tensile_surface_stress_averaged_over_directions_N_per_m": 2.2, "outer_atoms_move_out_from_slab_middle_A": {"Mo": -0.33}}, "structure": {"cell": {"a": 9.644, "c": 4.891}, "sites": [["Mo", "4b", 0, 0.5, 0.25], ["Mo", "16k", 0.077, 0.224, 0], ["Si", "4a", 0, 0, 0.25], ["Si", "8h", 0.1672, 0.6672, 0]], "relaxed_in": "r²SCAN", "starting_structure": "a measured one from the Crystallography Open Database", "slab": {"atoms": 48, "thickness_A": 13.1, "surface_cell": {"a": 7.24, "b": 7.24, "gamma": 83.5}}}, "ground_state": {"method": "r²SCAN", "program": "dft", "energy_above_hull_meV_per_atom": 0, "magnetic_order": "none"}, "run_times": {"this_property": ["The learned potential PET-OMat, first guess at the structure, which DFT may not use (16 atoms): 8 s on 4 vCPUs (Intel Xeon).", "The learned potential PET-OMat, screening and relaxations of candidate slabs, 4 runs (at most 112 atoms): from 52 s (1 face) to 4.7 min (12 faces) on 16 vCPUs, summing to 7.6 min.", "r²SCAN relaxation in a fixed cell, 4 runs (cell with vacuum): from 3.1 min (48 atoms, 32 k-points, 5 steps) to 4.7 min (64 atoms, 20 k-points, 5 steps) on 16 vCPUs (AMD EPYC), summing to 16 min.", "r²SCAN single point, 8 runs: from 20 s (16 atoms, 960 k-points) to 5.9 min (48 atoms, 64 k-points, cell with vacuum) on 16 vCPUs, summing to 17 min.", "Together these used 11 vCPU-hours.", "These runs were for 4 cuts of its faces together."]}}